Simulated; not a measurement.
{"property": "capture of carriers at a defect's level", "host": "monoclinic HfO₂", "formula": "HfO2", "space_group": "P2_1/c", "defect": "Nb on a site of Hf", "symbol": "Nb_Hf", "level": "(+1/0)", "series": ["Capture at the levels of Nb_Hf in monoclinic HfO₂", "Capture at the (+1/0) level of Nb_Hf in monoclinic HfO₂, alone and with a neighbouring defect", "Capture at the (+1/0) level of defects on a site of Hf in monoclinic HfO₂", "Capture at the (+1/0) level of Nb on a cation's site, in several hosts"], "method": "Every value is calculated by DFT, and not measured, in our plane-wave PAW DFT code. Each is under its method's name: the screened hybrid HSE06; DD-r²SCAN, which is r²SCAN with a share of 1/ε∞ = 0.22 of unscreened exact exchange; the middle-range hybrid HISS; or plain r²SCAN, whose gap is too narrow. The cell has 144 sites, on r²SCAN's lattice, with one mean-value k-point and smooth cutoffs centred on 510 eV (HSE06 and HISS) and 540 eV (DD-r²SCAN and r²SCAN). Each charge's start came from a search of many sites, shapes and spins in r²SCAN and HSE06, on an earlier build. HSE06 relaxed those starts. To find two states that a downhill path joins, one charge's structure is then given the other charge and relaxed. Each method relaxed both states at those spins, and followed each along the line through the minima, with closed shells kept unpolarised. Lower electronic states were searched for at both minima's structures, and not at the other points. The points take a looser SCF tolerance than the default, which moved a test's energy by under 0.2 meV. Where the carrier leaves its orbital on the defect, the difference of the two curves is extended as a straight line. Levels have Kumagai and Oba's correction (Phys. Rev. B 89, 195205), and count from that method's own band edges. The ions beyond the cell are added, as a second vibration that a point charge displaces, to the relaxation energies, Huang–Rhys factors, light, barriers and cross-sections. Cross-sections follow Alkauskas, Yan and Van de Walle (Phys. Rev. B 90, 075202), on each method's anharmonic curves. All take HSE06's electron–phonon coupling with the bands within 26 meV of the edge, uncorrected for the cell's charge, and a point charge's Sommerfeld factor at HSE06's harmonic mean mass. That analysis is by our own code. There is no spin–orbit coupling, dispersion term, vibrational entropy or narrowing of the gap by vibrations.", "lab_check": {"result": "This kind missed most of the marks that were set before it was compared with measurements. Only its levels passed. The figures are HSE06's, mostly for Si, Ge and GaN, and no gate oxide or silicon nitride was checked.", "levels": "Passed in HSE06 and DD-r²SCAN, and missed in the other two. 55 of 57 were found, and missed by 0.13 eV on average (10% of the gap), and by up to 0.67. DD-r²SCAN's missed by 0.13, HISS's by 0.18 and r²SCAN's by 0.28. Differences within a host missed by 0.14 eV, which is 90% of their mean size, though those over 0.2 eV had the right sign in 93% of pairs. The only three in oxides (Ga₂O₃ and ZnO) were all about 0.4 eV too shallow (34 to 71% of their depth). HSE06's gaps of GaN and AlN are 8% too narrow, and the other hybrids' 5 to 16% too wide. Oxides' gaps may be further off.", "relaxation_energies": "Missed. 20 were too large by 0.17 eV on average (53% of the measured mean), as an offset and not a factor, and the other hybrids' were larger still. In GaN about 0.07 eV of that comes from how the measured ones are defined. Changes within a host were good to 28%, and those over 0.1 eV had the right sign in 96% of pairs. Ten phonon energies were 37% too low, largely as they leave out the ions beyond the cell.", "light": "Missed. All 16 energies were too low, by 0.45 eV on average (17%; DD-r²SCAN's missed by 12% and HISS's by 11%) and by up to 1.3 in ZnO, though changes over 0.2 eV within a host all had the right sign. Ten widths in GaN were within 11% on average, but their order was unreliable.", "cross_sections": "Missed badly. 30 of 44 got a value. The 16 that release under three times their relaxation energy were off by a median factor of 10, and by up to 10⁵. The other 14 were off by a median factor of about 6,000, and by up to 10¹⁰ or more, nearly all too low, as were all 7 at attractive centres.", "barriers": "Missed. The cross-sections' own had a value for only 11, which missed by 0.02 eV on average, or as much as their size. Of the 16 classical barriers on the curves, 8 were under 0.1 eV, and the rest were 0.12 to 2.3 eV. So a high barrier or a small cross-section here doesn't show that the real capture is slow."}, "known_error": "A random sample, of 69 levels of 25 defects, was repeated in HSE06 in a cell about twice as large, at one k-point. In gaps over 2 eV the levels moved by 0.3% of the gap on average, the relaxation energies by 1.5% of their mean and the barriers by 5% of theirs. In narrower gaps those were 1.3%, 7% and 27%, the last mostly in a few cases. Cross-sections typically moved under twofold, but at worst by over 10⁵ (in Ge). By the later, fuller set of those repeats, about one in nine distances between the minima, and one in seven Huang–Rhys factors, moved by 10% or more. Searching 26 crossings in all coordinates changed their barriers by about 20% of their mean, and lowered 5 by over 0.1 eV. In a small cell, VASP's HSE06 repeated 172 sums of the two relaxation energies to 0.3% of their mean in the wider gaps, and to 0.5% in the narrower. In one more it ended in another electronic state, and was 55% higher. A barrier that rests on an extended curve is rough. Searching 61 defects again, with three times the random moves, found a lower state at 7 of their 183 stable charges (4%).", "definitions": "Q is the mass-weighted distance along the straight line from the higher charge's minimum (x = 0) to the lower's (x = 1). A charge's relaxation energy is its energy at the other's structure above its own minimum. Its phonon energy is from the cell's curvature along Q about that minimum, and its Huang–Rhys factor counts the phonons in its relaxation. A barrier on the curves is the least classical energy at which the two states meet, with the carrier at its band's edge. Tunnelling or a crossing off the line can make a real activation energy far lower, and a repulsive centre's field adds to it. Marcus's is (released − λ)²/4λ, for the mean relaxation energy λ, where the two are within twofold. A capture is inverted if it releases more than the final charge's relaxation energy. Light's energies are vertical ones, between the level and that band's edge. They're given where they lie in the gap and both charges keep the carrier on the defect, and don't show that it glows. A width is at half height, for a Gaussian. It takes one vibration along the line for all those in the cell, and so is narrower than they would give wherever soft and stiff ones both take part. A cross-section is for direct capture by many phonons alone, into one final structure, and is the coefficient over √(3kT/m), with the density-of-states mass. It leaves out capture through excited or hydrogen-like states, other vibrations, Auger capture and light, so a real one can be far larger. The carrier is taken to be in its band, though many oxides trap holes by themselves. A host's atom between the sites, with an empty site beside it, has sometimes just swung aside by about 1 Å, with its bonds whole. A small v is a vacancy.", "notes_with_values_in_HSE06_unless_they_name_another_method": ["In this host HSE06 traps a hole with no defect, about 0.11 eV from its band's edge. So a defect binds one only by as much as its level is deeper than that."], "band_gap_eV": {"HSE06": 5.72, "DD-r²SCAN": 6.58, "HISS": 6.58, "r²SCAN": 4.59}, "level_above_valence_band_eV": {"HSE06": 3.76, "DD-r²SCAN": 4.12, "HISS": 4.12, "r²SCAN": 3.14}, "distance_between_the_minima_u½Å": {"HSE06": 1.36, "DD-r²SCAN": 1.37, "HISS": 1.35, "r²SCAN": 1.35}, "longest_move_of_an_atom_Å": {"HSE06": 0.1, "DD-r²SCAN": 0.1, "HISS": 0.1, "r²SCAN": 0.1}, "part_of_each_relaxation_energy_from_ions_beyond_the_cell_eV": 0.28, "states": [{"charge": 1, "net_spin_μB": 0, "structure_in_HSE06": "One Nb lies on a 7-fold site of Hf, with 7 O at 1.92 to 2.24 Å.", "relaxation_energy_eV": {"HSE06": 0.92, "DD-r²SCAN": 0.95, "HISS": 1.0, "r²SCAN": 0.84}, "phonon_energy_meV": {"HSE06": 55, "DD-r²SCAN": 56, "HISS": 59, "r²SCAN": 52}, "Huang_Rhys_factor": {"HSE06": 15.0, "DD-r²SCAN": 15.0, "HISS": 16.0, "r²SCAN": 14.0}}, {"charge": 0, "net_spin_μB": 1, "structure_in_HSE06": "One Nb lies on a 7-fold site of Hf, with 7 O at 2.00 to 2.25 Å.", "relaxation_energy_eV": {"HSE06": 0.93, "DD-r²SCAN": 0.97, "HISS": 1.02, "r²SCAN": 0.84}, "phonon_energy_meV": {"HSE06": 53, "DD-r²SCAN": 54, "HISS": 57, "r²SCAN": 50}, "Huang_Rhys_factor": {"HSE06": 16.0, "DD-r²SCAN": 16.0, "HISS": 16.0, "r²SCAN": 14.0}}], "electron_capture": {"reaction": "Nb_Hf(+1) + e⁻ → Nb_Hf(0)", "centre": "attractive", "energy_released_eV": {"HSE06": 1.96, "DD-r²SCAN": 2.46, "HISS": 2.45, "r²SCAN": 1.44}, "barrier_rests_on_an_extended_curve_in": "HSE06 and r²SCAN", "Marcus's_barrier_eV": {"HSE06": 0.29, "DD-r²SCAN": 0.59, "HISS": 0.52, "r²SCAN": 0.11}, "emitted_light_eV": {"HSE06": 1.03, "DD-r²SCAN": 1.49, "HISS": 1.43, "r²SCAN": 0.61}, "its_width_at_0_K_eV": {"HSE06": 0.57, "DD-r²SCAN": 0.59, "HISS": 0.61}, "absorbed_light_that_frees_the_carrier_eV": {"HSE06": 2.88, "DD-r²SCAN": 3.42, "HISS": 3.45, "r²SCAN": 2.29}, "doubts_on_the_cross_section": "An attractive centre often captures much faster through its hydrogen-like states.", "direct_multiphonon_cross_section_at_300_K_cm²": {"HSE06": 6.7e-16, "DD-r²SCAN": 4.1e-18, "HISS": 1.6e-17, "r²SCAN": 1.9e-14}, "its_range_among_the_hybrids_in_decades": 2.2, "in_HSE06": {"coupling_eV_per_u½Å": 0.061, "coupling_taken_at": "Nb_Hf(0)", "Sommerfeld_factor_at_300_K": 10.0, "coefficient_at_300_K_cm³_per_s": 6.2e-09, "cross_section_cm²": {"150 K": 6.9e-16, "450 K": 1e-15}, "its_activation_energy_near_300_K_eV": 0.02}}, "hole_capture": {"reaction": "Nb_Hf(0) + h⁺ → Nb_Hf(+1)", "centre": "neutral", "energy_released_eV": {"HSE06": 3.76, "DD-r²SCAN": 4.12, "HISS": 4.12, "r²SCAN": 3.14}, "barrier_on_the_curves_eV": {"DD-r²SCAN": "over 2.5", "HISS": "over 2.5"}, "Marcus's_barrier_eV": {"HSE06": 2.18, "DD-r²SCAN": "over 2.5", "HISS": 2.4, "r²SCAN": 1.58}, "emitted_light_eV": {"HSE06": 2.84, "DD-r²SCAN": 3.16, "HISS": 3.12, "r²SCAN": 2.3}, "its_width_at_0_K_eV": {"HSE06": 0.56, "DD-r²SCAN": 0.57, "HISS": 0.59, "r²SCAN": 0.53}, "absorbed_light_that_frees_the_carrier_eV": {"HSE06": 4.69, "DD-r²SCAN": 5.09, "HISS": 5.14, "r²SCAN": 3.98}, "doubts_on_the_cross_section": "In HSE06 the capture releases over three times its relaxation energy, where one vibration gives far too little, and other routes usually take over.", "direct_multiphonon_cross_section_at_300_K_cm²": {"HSE06": "under 1e-24", "DD-r²SCAN": "under 1e-24", "HISS": "under 1e-24", "r²SCAN": "under 1e-24"}, "in_HSE06": {"coupling_eV_per_u½Å": 0.0067, "coupling_taken_at": "Nb_Hf(+1)", "Sommerfeld_factor_at_300_K": 1.0}}, "agreement_between_methods": {"the_level_lies": {"in the gap's upper half": "HSE06, DD-r²SCAN, HISS and r²SCAN"}, "the_lower_barrier_on_the_curves_is": {"the electron's": "HSE06, DD-r²SCAN, HISS and r²SCAN"}, "the_electron's_capture_is": {"inverted": "HSE06, DD-r²SCAN, HISS and r²SCAN"}, "the_hole's_capture_is": {"inverted": "HSE06, DD-r²SCAN, HISS and r²SCAN"}, "range_of_λ_among_the_hybrids_as_percent_of_its_mean": 9}, "atoms_in_HSE06": {"orbital_that_takes_the_carrier": "By Löwdin's projections at x = 0.5 and one k-point, which can make like atoms differ, it has 75% on Nb1 (mostly d), and 1% on the half of the atoms that is furthest from the defect.", "bonds_and_near_distances_that_change_most_Å_from_+1_to_0": ["O3–Nb1 2.049 → 2.154", "Hf3–O3 2.325 → 2.226", "O2–Nb1 1.948 → 2.037", "Hf2–O2 2.126 → 2.043", "O1–Nb1 1.915 → 1.997", "Hf1–O1 2.209 → 2.136"], "columns": "atom | place at x = 0, in Å from the defect's middle | move to x = 1, in Å | moments at x = 0 and 1, in μB | Bader charges likewise", "nearest_atoms": ["Nb1 | 0.00 0.00 0.00 | 0.01 0.00 -0.03 | 0.00 0.77 | 2.95 2.56", "O1 | -1.12 1.40 0.67 | -0.01 0.06 0.04 | 0.00 0.02 | -1.27 -1.32", "O2 | -1.60 -1.08 -0.27 | -0.05 -0.06 -0.03 | 0.00 0.03 | -1.28 -1.33", "O3 | 0.64 -1.43 1.32 | 0.00 -0.07 0.07 | 0.00 0.03 | -1.35 -1.39", "O4 | -0.69 0.60 -1.84 | 0.00 0.01 -0.03 | 0.00 0.01 | -1.31 -1.33", "O5 | 1.52 1.05 -0.93 | 0.06 0.04 -0.07 | 0.00 0.02 | -1.35 -1.38", "O6 | 1.12 1.00 1.60 | 0.03 0.01 0.01 | 0.00 0.01 | -1.37 -1.39", "O7 | 1.08 -1.55 -1.21 | 0.02 -0.02 -0.01 | 0.00 0.01 | -1.39 -1.39", "Hf1 | -0.40 2.14 2.62 | -0.01 -0.01 -0.02 | 0.00 0.01 | 2.77 2.77", "Hf2 | -2.87 -2.63 0.44 | 0.01 0.01 -0.01 | 0.00 0.01 | 2.78 2.77", "Hf3 | -0.42 -3.06 2.60 | 0.01 0.01 0.00 | 0.00 0.01 | 2.77 2.77"]}, "curves_in_HSE06": {"columns": "x | Q in u½Å | the cell's energy in eV above its own minimum, of Nb_Hf(+1) | of Nb_Hf(0). Brackets mark a point that the curve leaves out, as one charge's electrons are changing their state there or before it, and a dash one that wasn't obtained.", "points": ["-1.88 | -2.55 | 2.616 | –", "-1.40 | -1.91 | 1.413 | (3.272)", "-0.93 | -1.27 | 0.611 | (2.392)", "-0.46 | -0.63 | 0.146 | 1.389", "0.00 | 0.00 | 0.000 | 0.645", "0.25 | 0.34 | 0.041 | 0.361", "0.50 | 0.68 | 0.162 | 0.160", "0.75 | 1.02 | 0.361 | 0.040", "1.00 | 1.36 | 0.635 | 0.000", "1.47 | 2.00 | 1.346 | 0.138", "1.98 | 2.70 | 2.406 | 0.597", "2.51 | 3.41 | 3.792 | 1.398", "3.06 | 4.16 | 5.569 | 2.600"]}, "host_crystal": {"primitive_cell_Å": ["5.1136 0.0000 -0.0068", "0.0000 5.1816 0.0000", "-0.8647 0.0000 5.2237"], "supercell_matrix": [[-1, 2, -1], [1, 2, 1], [2, -1, -1]], "nearest_image_Å": 12.4, "means_over_directions_in_r²SCAN": {"optical_permittivity": 4.55, "static_permittivity": 17.6, "mean_longitudinal_optical_phonon_meV": 83}, "masses_of_one_band_and_valley_in_HSE06": {"electron": {"density_of_states": 1.6, "harmonic_mean": 1.3}, "hole": {"density_of_states": 3.1, "harmonic_mean": 2.7}}}, "run_times": ["HSE06 relaxation and search for lower electronic states in our DFT code, 3 runs (144 atoms): 29 to 41 s each on one H100.", "HSE06 in our DFT code: both charges' relaxations, the points of both curves, and the searches for lower electronic states (144 atoms): 276 s on one H100.", "HSE06 relaxation of the perfect supercell, and band edges in the primitive cell, in our DFT code (144 atoms): 19 s on one H200.", "HSE06 electron–phonon couplings with the band edges in our DFT code (144 atoms): 186 s on one H100.", "DD-r²SCAN in our DFT code: both charges' relaxations, the points of both curves, and the searches for lower electronic states (144 atoms): 368 s on one H100.", "DD-r²SCAN relaxation of the perfect supercell, and band edges in the primitive cell, in our DFT code (144 atoms): 17 s on one H200.", "HISS in our DFT code: both charges' relaxations, the points of both curves, and the searches for lower electronic states (144 atoms): 359 s on one H100.", "HISS relaxation of the perfect supercell, and band edges in the primitive cell, in our DFT code (144 atoms): 49 s on one H200.", "r²SCAN in our DFT code: both charges' relaxations, the points of both curves, and the searches for lower electronic states (144 atoms): 1,245 s on 32 vCPUs (AMD EPYC 9755).", "r²SCAN relaxation of the perfect supercell, and band edges in the primitive cell, in our DFT code (144 atoms): 20 s on 32 vCPUs (AMD EPYC)."]}